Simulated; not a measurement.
{"reaction": "[VO₂(OH)₂]⁻ + H₂O + H⁺ + e⁻ ⇌ [VO(OH)₃(H₂O)]⁻", "what": "Reduction of V(V) with only water's ligands, at a net charge of −1, to V(IV), with a proton for each electron", "about": "An equilibrium in water at 25 °C and infinite dilution, of the sort that decides what wet etches, cleans and polishes dissolve and keep in solution. A complex here has one central atom, and is given in its lowest form found, with whatever number of bound waters that has. Ions and ligands are crossed to fill series, so many of these species would really precipitate, polymerise or react further, or form too slowly to be seen, and none of that is considered.", "series": ["Reduction of M(V) with only water's ligands, at a net charge of −1, to M(IV), with a proton for each electron", "Reduction of V(V) with only water's ligands, at a net charge of q, to V(IV), with a proton for each electron"], "method": {"solvent": "There are two models of the water, both inside a continuum. The fuller one gives each solute 12 explicit outer waters, beyond any that are bound to its centre. The other has no outer waters. The continuum has no hydrogen bonds, and hydrates small or highly charged ions too weakly, so without outer waters a reaction that neutralises charge is often too favourable by many powers of ten.", "structures": "The learned potential OrbMol-v2, with a cheap continuum and corrections from DFT, searched the number of bound waters, the donors, the protons' places, the shape and the conformation. The lowest forms were then relaxed in B3LYP-D4 by PySCF, in C-PCM water with SMD's radii, with def2-SVP on H to F, def2-TZVP on heavier atoms (less the main groups' f functions), and diffuse functions on N, chalcogens and halogens. They were ranked by their free energy in ωB97M-V, the main method, less 8 kJ/mol for each bound water, which is our estimate of its gain from outer waters. The lowest was given outer waters, as were any close second and any likely form with one or two more bound waters, which may last only among outer ones. The lowest of those was then taken, by that method and the potential's vibrations, or by DFT's own where those were in doubt. It's used in every method. The model with no outer waters uses the form from which that cluster was begun, which needn't be its own lowest. Except under its clusters, a species is described below as it is with no outer waters.", "outer_waters": "The learned potential searched about 250 arrangements of the outer waters on that form, and B3LYP-D4 relaxed the whole of the likeliest cluster in which the solute keeps its protons and ligands. Its vibrations are from one-sided differences of DFT's forces, less the potential's estimate of their anharmonic error. A solute X has the chemical potential of X(H₂O)₁₂, less that of (H₂O)₁₂ at a twelfth of the liquid's concentration. One minimum so stands for the liquid's many arrangements. Bound waters may come off as it relaxes, which leaves more than 12 outer ones, and those further ones are subtracted at water's own chemical potential. The solute's conformation isn't searched again among the waters, so it may keep an inner hydrogen bond that they would really open. A free ligand, or an ion with only water's ligands, usually has the mean of two or three independent searches. Any CCSD(T) value with outer waters is ωB97M-V's, plus what CCSD(T) changes in the reaction without them, in which each proton is for this counted as H₃O⁺ less H₂O. There is none if a species has another form among the waters.", "free_energies": "All methods share the terms for nuclear motion: a rigid rotor with B3LYP-D4's unscaled harmonic vibrations, from differences of its forces, with Grimme's free-rotor entropy for modes under about 100 cm⁻¹. Small imaginary wavenumbers, which waters' nearly free turns often give, count as real. The terms include the spin's multiplicity and the symmetry number, which for a complex and its clusters is that of its donors on the nearest ideal polyhedron, halved if it's chiral and its ligand isn't. A linear complex has the whole molecule's, if that is larger. Other forms, conformers and orbital degeneracy aren't counted. Solutes are at 1 mol/L, and water is the pure liquid.", "stand_ins": "So it searched again, with a closed-shell element standing in for the centre, for the forms and outer waters of [VO₂(OH)₂]⁻, and for the forms and outer waters of [VO(OH)₃(H₂O)]⁻. DFT relaxed both results with the real element, and the second was taken if it was clearly lower or a new form.", "energies": "Final energies are single points by PySCF, in the def2-TZVPD basis with density fitting, in SMD's continuum of water at 25 °C, with SMD18's radii for Br and I and at least 2 Å for each metal. Elements past Kr have def2's scalar-relativistic core potentials, and there is no other relativity, no spin–orbit coupling and no counterpoise correction. The second continuum is C-PCM, with 1.2 times the van der Waals radii (1.32 Å for H, and at least 2.4 Å for metals) and no surface tensions. The values in a vacuum are on the same structures. There most ions with two or more negative charges don't bind their last electrons, which only the basis holds in. Open shells are unrestricted. Several fillings of the centre's open shell were tried where its levels lie close.", "water": "With outer waters, a water molecule's chemical potential is the step from (H₂O)₁₂ to (H₂O)₁₃, by the means of about 16 searches of each. Without them, it's that of one molecule in the continuum, at 55.34 mol/L.", "electrons": "The electron is at the standard hydrogen electrode, with H₂ gas at 1 bar calculated in the same method.", "properties": "Charges, spins and Wiberg's bond orders are of ωB97M-V's orbitals in SMD, in intrinsic atomic orbitals that are built on the free atoms' Hartree–Fock orbitals. The frontier levels are that calculation's too, where the lowest empty one is often a diffuse state, and the dipole is about the centre of mass.", "tests": "Of 464 species that were searched again with twice the starts, 13 came out over 14 kJ/mol lower with outer waters, which is 2.5 powers of ten in a constant, and 13 as much higher. The largest fall was 25 kJ/mol. Of 925 searches of outer waters on ions that had several, 1 ended over 25 kJ/mol above their middle one, or the lower of two. Such a stray is left out, but wouldn't be noticed in a complex with a ligand, which nearly always has only one. In 189 reactions with no outer waters, ωB97M-V/def2-QZVPPD was 2.9 kJ/mol from the main method on average (4.2% of their free energies' mean size). In 189 reactions with no outer waters, ωB97M-V by Psi4 was 0.9 kJ/mol from the main method on average (1.3% of their free energies' mean size).", "runs": "The runs below include those on rival forms, whose warnings needn't apply to the forms that are used."}, "results": [{"model": "with 12 outer waters", "equation": "[VO₂(OH)₂]⁻ + H₂O + H⁺ + e⁻ ⇌ [VO(OH)₃(H₂O)]⁻", "known_error": "Against 76 potentials that were measured, or follow from measured constants, ωB97M-V's values with 12 outer waters were 0.20 V off on average (34% of their mean size), with a mean error of +0.12. The other methods' average misses were: PBE0-D3(BJ) 0.19, r²SCAN-D4 0.31, CCSD(T) 0.08 (on 12). Between like-charged cases that differ only in the ion or the ligand, the 104 changes were off by 35% of their measured mean size, and 96% of the 83 of 0.2 V or more had the right sign. Within one oxidation state, the 46 changes were off by 14% of their measured mean size, and 100% of the 35 of 0.2 V or more had the right sign. The check of ωB97M-V, whose marks were 0.3 V, 50% and 85%, was passed. For the 6 with this case's charges, the mean error was +0.17, with a standard deviation of 0.39. For the 47 with only water's ligands, the mean error was +0.14, with a standard deviation of 0.27. Too few have this ion to give an error for those.", "scatter": "Independent searches of one solute's outer waters scatter by about 6 kJ/mol, which here is a standard deviation of about 0.05 in the value.", "standard potential against the hydrogen electrode, in V": {"ωB97M-V": 0.64, "PBE0-D3(BJ)": 0.4, "r²SCAN-D4": -0.06}, "agreement": "The 3 methods differ in sign, and span 0.70, or 109% of ωB97M-V's value. They share the structures and the model of the water, whose errors aren't in that spread."}, {"model": "with no outer waters", "equation": "[VO₂(OH)₂]⁻ + H₂O + H⁺ + e⁻ ⇌ [VO(OH)₃(H₂O)]⁻", "known_error": "Against 76 potentials that were measured, or follow from measured constants, ωB97M-V's values with no outer waters were 0.47 V off on average (83% of their mean size), with a mean error of +0.43. The other methods' average misses were: PBE0-D3(BJ) 0.36, r²SCAN-D4 0.27, LC-ωPBE-D3(BJ) 0.44, CCSD(T) 0.29 (on 12). Between like-charged cases that differ only in the ion or the ligand, the 104 changes were off by 29% of their measured mean size, and 99% of the 83 of 0.2 V or more had the right sign. Within one oxidation state, the 46 changes were off by 18% of their measured mean size, and 100% of the 35 of 0.2 V or more had the right sign. The check of ωB97M-V, whose marks were 0.3 V, 50% and 85%, was missed. For the 6 with this case's charges, the mean error was +0.29, with a standard deviation of 0.45. For the 47 with only water's ligands, the mean error was +0.43, with a standard deviation of 0.37. Too few have this ion to give an error for those.", "standard potential against the hydrogen electrode, in V": {"ωB97M-V": 0.3, "PBE0-D3(BJ)": 0.1, "r²SCAN-D4": -0.36, "LC-ωPBE-D3(BJ)": 0.24}, "agreement": "The 4 methods differ in sign, and span 0.66, or 220% of ωB97M-V's value. They share the structures and the model of the water, whose errors aren't in that spread.", "in_another_continuum": {"ωB97M-V in C-PCM": 0.22}}], "change_per_unit_of_pH_V": -0.059, "free_energy's_parts_kJ_per_mol, with H₂ as the reductant": {"ωB97M-V energy in a vacuum": -64.2, "ωB97M-V SMD solvation": -17.5, "B3LYP-D4 nuclear motion, with spin and symmetry": 52.9, "total with no outer waters": -28.7, "ωB97M-V change to the model with outer waters": -33.1, "total with 12 outer waters": -61.8}, "species": [{"species": "[VO₂(OH)₂]⁻", "spin": "singlet", "coordination_number": 4, "shape": "tetrahedral", "bonds_to_the_centre": [{"donor": "O", "B3LYP-D4_lengths_Å": [1.628, 1.633], "ωB97M-V_bond_orders": [1.69, 1.68]}, {"donor": "OH", "B3LYP-D4_lengths_Å": [1.829, 1.829], "ωB97M-V_bond_orders": [0.76, 0.76]}], "ωB97M-V_charges_e": {"V": 1.43, "OH, on average": -0.47, "O, on average": -0.75}, "most_positive_proton": {"on": "O", "ωB97M-V_charge_e": 0.404, "B3LYP-D4_bond_length_Å": 0.971}, "ωB97M-V_levels_eV": {"highest filled": -10.254, "lowest empty": 0.835}, "ωB97M-V_dipole_D": 5.62, "ωB97M-V_SMD_solvation_energy_kJ_per_mol": -290.9, "B3LYP-D4_zero_point_energy_kJ_per_mol": 84.0, "symmetry_number": 2, "searched": {"relaxations by the learned potential": 528, "constitutions ranked by DFT": 24, "forms that DFT began to relax": 11}, "B3LYP-D4_harmonic_wavenumbers_cm⁻¹": "209 214 256 278 285 299 343 633 644 701 708 936 970 3781 3784", "B3LYP-D4_atoms_Å": "V 0.000 0.000 0.000; O -0.943 1.560 0.156; O -1.103 -1.326 -0.607; O 1.251 0.201 -1.023; O 0.517 -0.425 1.489; H -0.937 2.150 -0.615; H -1.154 -1.443 -1.570", "its_clusters_with_outer_waters": [{"hydrogen_bonds_given_to_the_outer_waters": 2, "hydrogen_bonds_taken_from_them": 6, "ωB97M-V_charge_on_them_e": -0.19, "B3LYP-D4_bonds_to_the_centre_Å": {"O": [1.629, 1.656], "OH": [1.798, 1.811]}, "ωB97M-V_chemical_potential_less_that_with_no_outer_waters_kJ_per_mol": 3.6}, {"hydrogen_bonds_given_to_the_outer_waters": 2, "hydrogen_bonds_taken_from_them": 6, "ωB97M-V_charge_on_them_e": -0.18, "B3LYP-D4_bonds_to_the_centre_Å": {"O": [1.641, 1.649], "OH": [1.788, 1.813]}, "ωB97M-V_chemical_potential_less_that_with_no_outer_waters_kJ_per_mol": 5.6}, {"hydrogen_bonds_given_to_the_outer_waters": 2, "hydrogen_bonds_taken_from_them": 7, "ωB97M-V_charge_on_them_e": -0.22, "B3LYP-D4_bonds_to_the_centre_Å": {"O": [1.627, 1.655], "OH": [1.791, 1.824]}, "ωB97M-V_chemical_potential_less_that_with_no_outer_waters_kJ_per_mol": 5.6}], "the_first_cluster's_B3LYP-D4_atoms_Å": "V 0.000 0.000 0.000; O -0.752 1.627 0.256; O -1.136 -1.095 -0.861; O 1.361 0.183 -0.925; O 0.361 -0.626 1.460; H -0.820 2.185 -0.571; H -1.023 -1.144 -1.856; O -0.629 -1.326 -3.500; H -0.131 -0.503 -3.687; H 0.055 -2.030 -3.418; O 3.044 -0.482 2.216; H 3.235 0.469 2.026; H 2.093 -0.581 1.988; O 3.118 -1.738 -1.855; H 2.489 -1.043 -1.559; H 3.597 -1.979 -1.025; O 0.825 3.070 2.012; H 0.233 2.587 1.385; H 0.692 4.008 1.809; O 3.430 2.200 1.621; H 2.513 2.546 1.739; H 3.551 2.141 0.649; O -0.348 -3.821 -0.645; H 0.220 -3.789 -1.444; H -0.688 -2.904 -0.585; O 0.703 1.189 -3.398; H 0.978 0.818 -2.527; H 1.528 1.610 -3.736; O 1.227 -3.316 -2.930; H 2.004 -2.823 -2.551; H 1.590 -3.933 -3.583; O 4.353 -2.216 0.571; H 3.911 -1.559 1.173; H 5.290 -1.968 0.574; O -0.892 3.001 -2.079; H -0.316 2.425 -2.643; H -0.437 3.857 -2.045; O 3.620 1.700 -1.174; H 4.355 1.066 -1.197; H 2.813 1.137 -1.075; O 3.155 2.430 -3.837; H 3.415 2.204 -2.913; H 3.786 1.955 -4.398"}, {"species": "[VO(OH)₃(H₂O)]⁻", "spin": "doublet", "spins_tried": ["doublet"], "ωB97M-V_⟨S²⟩": 0.759, "coordination_number": 5, "shape": "distorted trigonal bipyramidal", "opposite_each_other": ["H₂O and OH"], "bonds_to_the_centre": [{"donor": "O", "B3LYP-D4_lengths_Å": [1.633], "ωB97M-V_bond_orders": [1.76]}, {"donor": "OH", "B3LYP-D4_lengths_Å": [1.906, 1.907, 1.917], "ωB97M-V_bond_orders": [0.61, 0.61, 0.62]}, {"donor": "H₂O", "B3LYP-D4_lengths_Å": [2.188], "ωB97M-V_bond_orders": [0.23]}], "ωB97M-V_charges_e": {"V": 1.42, "OH, on average": -0.59, "O": -0.77, "H₂O": 0.13}, "ωB97M-V_spin_on_the_centre": 1.08, "most_positive_proton": {"on": "O", "ωB97M-V_charge_e": 0.429, "B3LYP-D4_bond_length_Å": 0.971}, "ωB97M-V_levels_eV": {"highest filled": -8.873, "lowest empty": 0.798}, "ωB97M-V_dipole_D": 6.25, "ωB97M-V_SMD_solvation_energy_kJ_per_mol": -339.2, "B3LYP-D4_zero_point_energy_kJ_per_mol": 174.5, "symmetry_number": 1, "searched": {"relaxations by the learned potential": 660, "constitutions ranked by DFT": 27, "forms that DFT began to relax": 20}, "other_forms": [{"form": "[VO(OH)₃]⁻", "spin": "doublet", "shape": "tetrahedral", "donors": {"OH": 3, "O": 1}, "free_energy_above_it_with_no_outer_waters_kJ_per_mol": {"ωB97M-V": 9.8, "PBE0-D3(BJ)": 3.6, "r²SCAN-D4": 10.6, "LC-ωPBE-D3(BJ)": 5.0}}], "B3LYP-D4_harmonic_wavenumbers_cm⁻¹": "96 114 157 203 228 245 268 281 284 318 348 360 440 502 547 556 585 678 703 816 933 1564 3745 3790 3796 3802 3820", "B3LYP-D4_atoms_Å": "V 0.000 0.000 0.000; O 0.943 -1.431 -0.857; O -1.513 -0.070 -0.610; O 0.203 -0.794 1.721; O 1.171 1.222 -0.879; O -0.336 1.768 1.244; H 0.774 -2.301 -0.466; H 0.565 -1.691 1.725; H 1.754 0.790 -1.521; H 0.276 2.488 1.022; H -0.193 1.582 2.187", "its_clusters_with_outer_waters": [{"hydrogen_bonds_given_to_the_outer_waters": 5, "hydrogen_bonds_taken_from_them": 8, "ωB97M-V_charge_on_them_e": -0.37, "B3LYP-D4_bonds_to_the_centre_Å": {"O": [1.632], "OH": [1.925, 1.927, 1.937], "H₂O": [2.086]}, "ωB97M-V_chemical_potential_less_that_with_no_outer_waters_kJ_per_mol": -20.0}, {"hydrogen_bonds_given_to_the_outer_waters": 5, "hydrogen_bonds_taken_from_them": 7, "ωB97M-V_charge_on_them_e": -0.31, "B3LYP-D4_bonds_to_the_centre_Å": {"O": [1.638], "OH": [1.909, 1.93, 1.933], "H₂O": [2.086]}, "ωB97M-V_chemical_potential_less_that_with_no_outer_waters_kJ_per_mol": -17.2}, {"hydrogen_bonds_given_to_the_outer_waters": 5, "hydrogen_bonds_taken_from_them": 6, "ωB97M-V_charge_on_them_e": -0.28, "B3LYP-D4_bonds_to_the_centre_Å": {"O": [1.616], "OH": [1.928, 1.939, 1.956], "H₂O": [2.098]}, "ωB97M-V_chemical_potential_less_that_with_no_outer_waters_kJ_per_mol": -20.1}], "the_first_cluster's_B3LYP-D4_atoms_Å": "V 0.000 0.000 0.000; O 0.575 -1.828 -0.287; O -1.327 0.170 -0.935; O -0.465 -0.494 1.804; O 1.601 0.545 -0.919; O 0.110 1.921 0.804; H 0.068 -2.452 0.271; H -0.688 -1.440 1.884; H 1.993 -0.094 -1.547; H 0.686 2.542 0.297; H 0.279 2.087 1.775; O 1.800 3.160 -0.968; H 2.651 3.432 -0.592; H 1.871 2.169 -1.093; O 0.411 -2.663 -2.783; H 0.556 -3.621 -2.791; H 0.473 -2.392 -1.815; O 1.878 -0.103 3.217; H 1.043 -0.338 2.742; H 2.532 0.004 2.486; O -2.916 2.440 -0.968; H -2.356 1.631 -0.961; H -3.597 2.258 -1.632; O -2.280 -1.923 -2.458; H -2.032 -1.123 -1.938; H -1.404 -2.278 -2.729; O 3.567 0.141 0.998; H 2.889 0.436 0.342; H 3.652 -0.810 0.772; O -1.889 0.963 3.520; H -2.074 0.402 4.288; H -1.411 0.370 2.871; O 0.535 2.317 3.428; H -0.348 1.946 3.663; H 1.136 1.538 3.500; O 3.172 -2.407 -0.091; H 2.183 -2.246 -0.101; H 3.292 -3.327 0.184; O -1.140 -3.274 1.451; H -1.870 -3.442 0.800; H -0.885 -4.142 1.796; O -3.053 -3.614 -0.457; H -3.941 -3.341 -0.181; H -2.811 -2.998 -1.198; O 2.947 -1.370 -2.712; H 3.225 -1.814 -1.883; H 2.110 -1.829 -2.937"}], "run_times": ["a search by a learned potential (OrbMol-v2, with a cheap continuum), with single points by B3LYP-D4 in C-PCM water in PySCF, 3 runs (3 to 14 atoms): 18 to 101 s each on 8 vCPUs (AMD EPYC).", "relaxation of the likeliest forms by B3LYP-D4 in C-PCM water, in PySCF, 4 runs (3 to 10 atoms): 17 to 117 s each on 4 vCPUs (AMD EPYC, Intel Xeon).", "a search by a learned potential (OrbMol-v2, with a cheap continuum), with single points and forces by B3LYP-D4 in C-PCM water in PySCF, 3 runs (14 to 16 atoms): 146 to 225 s each on 8 vCPUs (AMD EPYC).", "a search by a learned potential (OrbMol-v2, with a cheap continuum and a closed-shell stand-in for the centre), with single points by B3LYP-D4 in C-PCM water in PySCF (13 atoms): 62 s on 8 vCPUs (AMD EPYC).", "a search by a learned potential (OrbMol-v2, with a cheap continuum and a closed-shell stand-in for the centre), with single points and forces by B3LYP-D4 in C-PCM water in PySCF, 3 runs (11 to 16 atoms): 134 to 234 s each on 8 vCPUs (AMD EPYC, Intel Xeon).", "vibrations by B3LYP-D4 in C-PCM water, in PySCF, 5 runs (2 to 11 atoms): 5 to 298 s each on 4 vCPUs (AMD EPYC).", "def2-TZVPD single points in PySCF, in four functionals in SMD water, and in ωB97M-V also in C-PCM and a vacuum, 9 runs (2 to 11 atoms): 5 to 295 s each on 4 vCPUs (AMD EPYC, Intel Xeon).", "a search for forms with more bound waters by a learned potential (OrbMol-v2, with a cheap continuum), with single points by B3LYP-D4 in C-PCM water in PySCF, 2 runs (13 to 14 atoms): 42 to 50 s each on 8 vCPUs (AMD EPYC, Intel Xeon).", "a search of outer waters by a learned potential (OrbMol-v2, with a cheap continuum), 6 runs (43 to 47 atoms): 366 to 1,060 s each on 32 vCPUs (AMD EPYC, Intel Xeon).", "relaxation with outer waters by B3LYP-D4 in C-PCM water, in PySCF, 12 runs (43 to 47 atoms): 383 to 1,333 s each on 16 vCPUs (AMD EPYC, Intel Xeon).", "a search of outer waters by a learned potential (OrbMol-v2, with a cheap continuum), with a closed-shell stand-in for the centre, 6 runs (43 to 47 atoms): 455 to 799 s each on 32 vCPUs (AMD EPYC, Intel Xeon).", "vibrations with outer waters by B3LYP-D4 in C-PCM water, in PySCF, 9 runs (43 to 47 atoms): 1,427 to 2,607 s each on 32 vCPUs (AMD EPYC).", "def2-TZVPD single points in PySCF, in three functionals in SMD water, 6 runs (43 to 47 atoms): 637 to 1,316 s each on 16 vCPUs (AMD EPYC).", "relaxation of the likeliest forms by B3LYP-D4 in C-PCM water, in PySCF, 5 runs (11 to 14 atoms): 126 to 360 s each on 8 vCPUs (AMD EPYC).", "relaxation by B3LYP-D4 in C-PCM water, in PySCF (2 atoms): 17 s on 4 vCPUs (AMD EPYC)."]}